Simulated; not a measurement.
{"formula": "Li3VSe4", "space_group": "P-43m", "property": "effective masses", "method": {"name": "r²SCAN+rVV10 without spin–orbit coupling or phonons, as the bare bands' conductivity masses, averaged over each edge's carriers at 300 K", "program": "Our DFT code and BoltzTraP2 26.3.1", "known_error": "In our tests against HSE06 with spin–orbit coupling, r²SCAN's mean masses were 8% off for the electrons of 12 semiconductors and 13% off for the holes of nine, which were mostly too light."}, "notes": ["The distance to the next band is the least at one k-point, among the states within 0.1 eV of the edge.", "The remaining notes are on the crystal's structure and ground state.", "The gap in r²SCAN+rVV10 is typically 20 to 30% too narrow, by our tests."], "values": {"electron_mass_mₑ": 2.4, "electron_density_of_states_mass_mₑ": 3.5, "effective_density_of_conduction_states_at_300_K_per_cm3": 1.7e+20, "conduction_bottom_at": "Γ", "distance_to_the_next_conduction_band_eV": 0.0, "hole_mass_mₑ": 1.6, "hole_density_of_states_mass_mₑ": 3.7, "effective_density_of_valence_states_at_300_K_per_cm3": 1.8e+20, "valence_top_at": "M", "distance_to_the_next_valence_band_eV": 0.05}, "structure": {"cell": {"a": 6.086}, "sites": [["Li", "3c", 0, 0.5, 0.5], ["V", "1b", 0.5, 0.5, 0.5], ["Se", "4e", 0.2835, 0.2835, 0.2835]], "relaxed_in": "r²SCAN+rVV10", "starting_structure": "a calculated one, made by putting other elements into a structure from the Materials Project or the Crystallography Open Database and relaxing it with the learned potential PET-OMat"}, "ground_state": {"method": "r²SCAN+rVV10", "program": "our DFT code", "energy_above_hull_meV_per_atom": 59, "magnetic_order": "none"}, "repeats": [{"of": "a calculation of effective masses", "report": ["Carrier masses, on the structure that our DFT code relaxed, by BoltzTraP2 on VASP's bands in r²SCAN+rVV10 without spin–orbit coupling, whose gap is 1.69 eV. They are averaged over the carriers in all of a band edge's valleys at 300 K, with one relaxation time.", "Electrons, whose edge lies at Γ: 2.44 mₑ in all directions. Their density-of-states mass, with all bands and valleys, is 3.55 mₑ. Two bands meet at the edge, to within 5 meV.", "Holes, whose edge lies at M: 1.55 mₑ in all directions. Their density-of-states mass, with all bands and valleys, is 3.68 mₑ. At the edge's own wavevector, the next band lies 0.62 eV lower. Among the states within 0.1 eV of the edge, that vertical distance falls to about 0.05 eV.", "Each run chooses its own uniform k-mesh, which here has 256 points, so part of any difference from another run may be the mesh's."], "run_times": {"this_calculation": ["BoltzTraP2, band interpolation and Boltzmann transport (8 atoms, 5 bands, 297 irreducible k-points): 7 s on 4 vCPUs (Intel Xeon)."]}}], "notes_on_the_results": {"notes": ["Two bands meet at the conduction bottom, to within 5 meV."]}, "run_times": {"this_property": ["Our DFT code, r²SCAN+rVV10 single point with band energies, 2 runs (8 atoms, 54 k-points): 12 s (bands at 19 k-points) and 19 s (bands at 52 k-points) on 4 vCPUs (Intel Xeon).", "Our DFT code, r²SCAN+rVV10 single point with band energies, 4 runs (8 atoms, 54 k-points): from 9 s (bands at 106 k-points) to 16 s (bands at 320 k-points) on 16 vCPUs (Intel Xeon), summing to 48 s.", "BoltzTraP2, band interpolation and Boltzmann transport (8 atoms, 5 bands, 297 irreducible k-points): 7 s on 4 vCPUs (Intel Xeon).", "Together these used 15 vCPU-minutes."]}}